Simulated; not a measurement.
{"formula": "FrEuZnTe3", "space_group": "Cmcm", "property": "Mössbauer parameters", "of": {"nucleus": "151Eu"}, "method": {"name": "r²SCAN+rVV10", "program": "dft", "known_error": "In our tests its isomer shifts missed 26 measured ones by 1.3 mm/s on average, of a range of 14."}, "notes": ["The parameters are for atoms at rest. Velocities are for the γ ray of 21.54 keV. The coupling is eQVzz, for the ground level's tabulated quadrupole moment Q of +903 mb (Stone, IAEA, INDC(NDS)-0833, 2021).", "The isomer shift is against EuF₃, from the density at the nucleus by a straight line that is fitted to the measured shifts of 26 sites. It spreads the shifts of Eu(II) about half as widely again as they are measured. For Eu(III) it has held only in oxides and a fluoride. Beside Cl and Br, r²SCAN left that ion partly divalent, and its shift 4 mm/s too low. We haven't compared this nucleus's calculated couplings with measured ones.", "Spin–orbit coupling is left out, which can move the gradients at and beside Eu and Te. In our tests it moved some heavy elements' by next to nothing, and Bi's in Bi₂Se₃ by over half.", "The gradients are those of the magnetic state, whose order, uneven filling of the orbitals or slight distortion can give a site a gradient or an asymmetry that the structure's symmetry forbids.", "In a metal, Eu that is really trivalent or of intermediate valence can come out too nearly divalent, with a shift that is several mm/s too low.", "The remaining notes are on the crystal's structure and ground state.", "Nearly all the compounds of Fr from which the hull is built are copies of like elements' compounds, so a missing competing phase is likelier than usual.", "r²SCAN puts Eu's filled 4f levels too high, which narrows the gap of a compound of divalent Eu or closes it, and its volume can be 5% too small."], "caution": "Some of these results are doubtful; see the notes after them.", "values": {"sites": {"Eu": {"isomer_shift_mm_per_s": -5.6, "quadrupole_coupling_mm_per_s": -0.69, "Vzz_1e21_V_per_m2": -0.55, "asymmetry": 0.18, "Vzz_axis": "towards a neighbouring Te"}}}, "structure": {"cell": {"a": 4.439, "b": 16.988, "c": 11.996}, "sites": [["Fr", "4c", 0, 0.261, 0.25], ["Eu", "4a", 0, 0, 0], ["Zn", "4c", 0, 0.5427, 0.25], ["Te", "4c", 0, 0.9471, 0.25], ["Te", "8f", 0, 0.3755, 0.5627]], "relaxed_in": "r²SCAN+rVV10", "starting_structure": "a guess, made by putting other elements into another crystal's structure, with its cell estimated from like compounds, by learned potentials and a fit to DFT's volumes"}, "ground_state": {"method": "r²SCAN+rVV10", "program": "dft", "energy_above_hull_meV_per_atom": 30, "magnetic_order": "antiferromagnetic", "kind_of_order_is_decided_in_this_method": false}, "notes_on_the_results": {"notes": ["At Eu, a coarser mesh of k-points changes the quadrupole coupling by 0.14 mm/s.", "No hyperfine field is given, since in our tests at Eu and Gd its contact part was 3 to 8 times the whole measured field.", "The remaining notes are on the crystal's structure and ground state.", "The magnetic order is undecided, since the lowest states are too close to rank with confidence.", "r²SCAN+rVV10 can choose the wrong magnetic order in a metal."]}, "run_times": {"this_property": ["r²SCAN+rVV10 single point with electric field gradients, 2 runs (24 atoms, spin-polarised): 2.3 min (96 k-points) and 3.3 min (216 k-points) on 16 vCPUs (Intel Xeon)."]}}